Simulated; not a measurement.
{"formula": "Li2Ti6O13", "space_group": "C2/m", "property": "point defect", "of": {"defect": "Ti on Li's site"}, "method": {"name": "r²SCAN supercell at one k-point, searched from several starting structures in PBEsol, relaxed in VASP, given its energies by single points in our DFT code, corrected for its size, and set against HSE06's band edges", "program": "VASP 6.6.1 for the supercells' structures, with our DFT code for their energies, our DFT code for the band edges and the permittivity, our DFT code for the search for higher spins, and pydefect 0.10.1 for the correction", "known_error": "This sort of defect wasn't checked systematically, but donors' levels deeper than 0.1 eV were 0.4 eV from measured ones on average, and anion vacancies' 0.6 eV; formation energies were 0.5 eV off for Schottky and Frenkel pairs, nearly all in halides, and a like calculation of neutral oxygen vacancies was 0.8 eV off. All those tests but the oxygen vacancies' had VASP's energies for the supercells, and not our DFT code's. For those energies the cells weren't relaxed again in our DFT code, which would usually change the energies only slightly. A capture's relaxation and emission peak are more sensitive to that."}, "notes": ["Charges from +3 to +1 were calculated, in a supercell of 63 atoms whose images lie 9.5 Å apart. There, at one mean-value k-point, away from Γ, VASP relaxed twelve defect structures with PBEsol, and then, with r²SCAN, the best at each charge that the defect held. A relaxation stops, often at its first step in the second functional, once it is predicted to gain under 4 meV more in the first or 8 meV in the second, and that gain is counted. One that runs out of steps may have up to 50 meV left. The size correction (after Kumagai and Oba) uses a static permittivity of 15 to 43 by axis.", "Where Ti has a partly filled d or f shell, its levels are less sure, since r²SCAN misplaces such a shell.", "The remaining notes are on the crystal's structure and ground state.", "In a wide-gap oxide of Ti, V, Nb, Ta, Mo or W, the gap in r²SCAN is typically 0 to 15% below the measured edge of absorption, by our tests."], "caution": "Some of these results are doubtful; see the notes after them.", "structure": {"cell": {"a": 15.377, "b": 3.743, "c": 9.163, "beta": 99.5}, "sites": [["Li", "4i", 0.049, 0, 0.7527], ["Ti", "4i", 0.115, 0, 0.0939], ["Ti", "4i", 0.167, 0, 0.4354], ["Ti", "4i", 0.2295, 0, 0.7711], ["O", "2a", 0, 0, 0], ["O", "4i", 0.0736, 0, 0.2879], ["O", "4i", 0.1292, 0, 0.6129], ["O", "4i", 0.1584, 0, 0.9049], ["O", "4i", 0.2389, 0, 0.2432], ["O", "4i", 0.2958, 0, 0.5725], ["O", "4i", 0.3531, 0, 0.8878]], "relaxed_in": "r²SCAN", "starting_structure": "a measured one from the Crystallography Open Database"}, "values": {"host_band_gap_eV": 4.63, "stable_charges": null, "transition_levels": [{"charges": "+3/+2", "above_valence_band_eV": 2.37, "below_conduction_band_eV": 2.26}, {"charges": "+2/+1", "above_valence_band_eV": null, "below_conduction_band_eV": null}, {"charges": "+1/0", "above_valence_band_eV": null, "below_conduction_band_eV": null}], "formation_energy_with_fermi_level_at_valence_band_top_eV": {"+3": -8.6, "+2": -6.22, "+1": null, "0": null}, "formation_energy_with_fermi_level_in_mid_gap_eV": -1.65, "growth_for_these_energies": {"favours_the_defect": "most", "chemical_potentials_from_elements_at_0_K_eV": {"Ti": -2.62, "Li": -1.78}, "in_equilibrium_with": ["the phases into which the crystal would decompose, in its place", "solid TiO₂ from the Materials Project", "solid Li₂TiO₃ from the Materials Project", "solid Li₅Ti₇O₁₆ (structure by analogy)"]}, "opposite_growth": {"chemical_potentials_from_elements_at_0_K_eV": {"Ti": -7.78, "Li": -3.07}, "in_equilibrium_with": ["the phases into which the crystal would decompose, in its place", "O₂ gas at 1000 K and 1 bar", "solid TiO₂ from the Materials Project", "solid Li₂TiO₃ from the Materials Project"], "adds_to_formation_energy_eV": 3.87}, "unpaired_electrons": {"+3": 0, "+2": 1, "+1": null}, "capture_of_a_carrier": {"charge_before": 2, "captures": "hole", "zero_phonon_line_eV": 2.37, "relaxation_energy_eV": 0.94, "mean_phonon_energy_meV": 79, "huang_rhys_factor": null, "classical_barrier_to_nonradiative_capture_eV": 0.55, "emission_peak_if_radiative_eV": 1.43, "emission_width_at_300_K_eV": 0.67}}, "ground_state": {"method": "r²SCAN", "program": "our DFT code", "energy_above_hull_meV_per_atom": 27, "magnetic_order": "none"}, "notes_on_the_results": {"notes": ["Aligned by the mean electrostatic potential, HSE06's valence-band top lies 0.66 eV below r²SCAN's, and its conduction-band bottom 0.57 eV above r²SCAN's, whose gap is 3.41 eV with the supercell's settings. Unless it is said below, a deep level stays put while those edges move, so its depth changes by that edge's shift.", "The formation energies and levels are from single points in our DFT code with r²SCAN, at the same k-point, on the structures that VASP relaxed: the perfect cell's and the defect's at charges of +3, +2 and +1. The elements' energies are our DFT code's too, as the chemical potentials are. The structures, the spins, the orbitals that decide which states count, the band masses and the relaxation that follows a capture are VASP's. So are r²SCAN's own gap and band edges above, and the energy by which the perfect crystal traps a carrier, which therefore compares only roughly with the energies here.", "The level (+1/0) isn't settled: at a charge of 0, its electron might trap itself in so polar a crystal, and no distortion that would trap it was calculated. It isn't known whether the defect can turn negative.", "At a charge of +3, it has 4 O at 1.81 to 2.06 Å, where Li had 3 O at 1.86 to 2.00 Å, and lies 0.4 Å off the site. At a charge of +2, with one unpaired electron and 89% of the atoms' spin on one Ti, it has 4 O at 1.87 to 2.07 Å, where Li had 3 O at 1.86 to 2.00 Å. At a charge of +1, it has 4 O at 1.88 to 2.06 Å, where Li had 3 O at 1.86 to 2.00 Å.", "These energies put the crystal 27 meV per atom above its competing phases of other formulas, which is within the functional's error, so it is taken as level with them, which narrows the chemical potentials' range or fixes them.", "Where a closed shell's last filled and first empty orbitals lay close in energy and were at least partly localised, our DFT code relaxed it in r²SCAN both without spin and as a triplet. For the charge of +1, where they lay 0.05 eV apart, the triplet lies 0.10 eV higher than the closed shell once the spread carriers have moved with the band edges (0.47 eV lower before). So the spin at +1 is unsure in r²SCAN. No state with opposed spins and no net moment was sought.", "For the charge of +1 the higher spin is passed over only for how its spread carriers are counted. With the true, wider gap the defect might hold them otherwise than in r²SCAN, and that spin might then be the lower. So the energy at a charge of +1 turns on that, and isn't settled. That leaves the list of stable charges and the levels (+2/+1) and (+1/0) unsettled.", "At a charge of +2 the defect can capture a hole from the valence-band top, which frees 2.37 eV. The atoms then move, by 3.6 amu^½ Å in mass-weighted distance, and give 0.94 eV to phonons, so the emission peaks at 1.43 eV. Of that relaxation, 0.38 eV is the correction for the cell's size, mostly for the ions' polarisation beyond it. The motion and its forces are only those within the cell. By the forces that set off that motion, the phonons' mean energy is 79 meV, and so the Huang–Rhys factor is 12. That makes the band 0.64 eV wide at half its height in the cold, and 0.67 eV at 300 K. The two states' parabolas cross 0.55 eV up, which is the classical barrier to capture without light. Any error in HSE06's gap passes into these energies. Stiff modes rule the phonons' mean energy, and far softer ones the atoms' motion, so that Huang–Rhys factor can't be trusted. This isn't the light of a transition within Ti's own d or f shells, which wasn't calculated. The hole is taken from its band's edge, though by this method it first traps itself in this crystal, by 0.76 eV, which would lower the zero-phonon line by as much. In our tests in GaN, this method's emission peaks were 0.15 to 0.9 eV too low.", "These further numbers aren't settled. With a calculated band mass of 5.4 free-electron masses, a hydrogen-like model would bind the electron at a charge of 0 by roughly 0.1 eV, though it doesn't hold for so tight an orbit.", "These numbers aren't settled, and are only for information. The charges that came out stable are +3, +2, +1 and 0. With the Fermi level at the valence-band top, the formation energy came out at −1.78 eV at a charge of +1 and 2.76 eV or less at 0. A bound isn't a run's energy, but that of the next charge with a weakly bound carrier added. Counted from the valence-band top, the runs put the level (+2/+1) at 4.44 eV.", "O₂ is taken as no richer than at 1000 K and 1 bar, and all else is at 0 K. With the Fermi level less than 3.11 eV above the valence-band top its energy is below zero, so it would form until it had pushed the Fermi level back.", "Each charge's spin was chosen at a k-point that splits degenerate levels, and in PBEsol unless another came close there or a triplet was run as above, so a higher one may be the true one. Only the nearest neighbours are listed, so longer bonds may be left out. In such a compound of Ti, HSE06's gap may be too wide as well as too narrow, and the levels' depths err with it. The edges' error also passes into the formation energies of charged states, and of those with a shallow or localised carrier."]}, "run_times": {"this_property": ["Our DFT code, r²SCAN single point (21 atoms, 36 k-points): 12 s on 4 vCPUs (Intel Xeon).", "Our DFT code, HSE06 single point with band energies (21 atoms, 25 k-points, bands at 5 k-points): 92 s on 16 vCPUs (Intel Xeon).", "Our DFT code, r²SCAN single point with band energies (21 atoms, 80 k-points, bands at 4 k-points): 22 s on 4 vCPUs (Intel Xeon).", "Our DFT code, r²SCAN DFPT Γ-point phonons, permittivity and Born charges with their ground state (21 atoms, 36 k-points, further k-points of its own for the field's response): 48 s on 16 vCPUs (AMD EPYC).", "pydefect, finite-size charge corrections, 20 runs: 2 to 5 s each on 4 vCPUs, summing to 53 s.", "Our DFT code, r²SCAN relaxation of a supercell's atoms, to compare its spins, 2 runs (63 atoms, 1 k-point): 1.7 min (2 steps) and 3.4 min (spin-polarised, 3 steps) on 4 vCPUs (Intel Xeon).", "Our DFT code, r²SCAN single point, 4 runs (63 atoms, 1 k-point): from 12 s to 25 s (spin-polarised, charged cell) on 4 vCPUs (Intel Xeon), summing to 76 s.", "Its runs, timed or not, include those on the perfect crystal, and any on an element, but not those behind its hull of competing phases."]}}